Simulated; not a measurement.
{"material": "amorphous Al₂O₃", "defect": "Au in place of Al", "method": "These results are calculated by density functional theory, in the hybrid HSE06 unless a key names another functional. The film is modelled by 6 periodic cells, with no surface, which were chosen from 8 for a low energy and a wide gap. First the learned potential PET-MAD-S 1.6 quenched them from the melt at about 60 K/ps, with springs to keep hot anions from pairing. r²SCAN then aged each by keeping whichever of over 100 local disturbances lowered it, and r²SCAN+rVV10 relaxed it to zero stress. Plain r²SCAN then relaxed its atoms once more. Each site is a random Al atom of a cell. The film only relaxes about the defect, and isn't melted or annealed with it, so an impurity that was there during growth may be bonded otherwise. Our plane-wave PAW DFT code relaxed each charge at fixed volume and spin, first in r²SCAN (500 eV) from distorted starts and from the neighbouring charges' structures, and then in HSE06 (450 eV) from the best of those, at the k-point (¼, ¼, ¼), with Γ too for the band edges. Spin–orbit coupling and zero-point motion are left out. Charged cells have Kumagai and Oba's correction, and vertical levels that of Gake et al., both in our own code, with the film's dielectric constants from perturbation theory in r²SCAN, at Γ in one to three of its cells.", "known_error": "In our tests, mostly on vacancies, H and main-group guests in oxides and nitrides, a site's thermodynamic level in HSE06 moved by 0.05 eV in VASP at the same structures (root mean square), by 0.2 in a cell four times as large, and by 0.2 with 60% more starts, which moved a mean of six sites by 0.1. Most hardly moved, and a few by 1 eV or more. Those starts moved HSE06's vertical levels by 0.4 eV, and formation energies in both HSE06 and r²SCAN by 0.2, apart from two sites in Si₃N₄. Where we compared them, HSE06's gaps of such cells lay from about 1.5 eV under measured ones (SiO₂ and AlN) to about 1 over (Nb₂O₅), so whether a level near an edge is in a real film's gap isn't settled.", "check_against_measurements": "In HSE06, eleven vertical levels in amorphous oxides were 0.9 eV from measured absorption, photoemission and detrapping energies (root mean square), which misses our bar of 0.6, though an absorption also has the attraction that these leave out. The error in a change was 1.2 eV, against 2.1 for predicting none. HSE06's thermodynamic levels in two silicate glasses failed against redox potentials in melts: under 80% of pairs were in order, and changes were worse than predicting none. A melt compensates each charge and these cells don't, and the errors follow the defect's charge, by about 1 eV for each unit.", "definitions": "A level is the Fermi level at which two relaxed charges are equal in energy, whatever barrier lies between them. A vertical level keeps the atoms of its first charge, and has no attraction between electron and hole. Each method's edges are its own highest filled and lowest empty levels of the same cell with nothing added. They can be tail states, and they and the film's own traps can lie on the miscoordinated atoms that a fast quench leaves. U is the level at which a charge gains an electron less that at which it loses one. It is given only at sites where every carrier is on or beside the defect, and the spin on the Au changes in both steps with no bond between anions made or broken, so its mean needn't be the difference of the mean levels. A carrier counts as spread if under about half of it lies in a sphere of 15 atoms' volume. So small a cell can't hold a shallow, hydrogen-like state. A state with no unpaired electron is spin-restricted. Each method has its own state of each charge, which is the lowest that it found, except that one with a spread carrier has to be 0.7 eV lower to count, and one with a carrier trapped elsewhere 0.5 eV. Charges that weren't tried can be lower, as the film itself can trap further carriers. A bond is any contact within 0.45 Å of the covalent radii's sum that no third atom bridges at over 80°. Formation energies have the Fermi level at the method's own valence edge, and exchange atoms with fcc Au and fcc Al. They leave out what the glass itself gained, where undoing the defect shows a gain. If the Au held all the change, its formal valence would be the charge plus 3. An atom's spin or share is that in its Voronoi cell.", "charges_tried": ["+1", "0", "−1", "−2"], "site": "6 of 6", "place_angstrom": [0.52, 2.28, 8.1], "bonds_of_the_Al_that_was_there_in_r2scan": "O at 1.75, O at 1.78, O at 1.80, O at 1.85 Å", "the_host_cells_atoms_by_number_of_bonds_in_r2scan": {"Al": {"4": 23, "5": 18, "6": 3}, "O": {"2": 2, "3": 60, "4": 4}}, "structure_before_relaxing_made_from_the_r2scan_host": {"lattice_angstrom": [[10.379, -0.126, -0.168], [-0.122, 10.994, 0.298], [-0.164, 0.294, 10.325]], "positions_angstrom": {"Al1": [9.37, 5.5, 9.98], "Al2": [4.65, 4.14, 8.92], "Al3": [6.24, 9.67, 0.53], "Al4": [5.31, 1.0, 8.33], "Al5": [2.15, 4.43, 6.67], "Al6": [9.16, 10.41, 7.39], "Al7": [10.15, 7.38, 1.06], "Al8": [6.72, 7.25, 6.27], "Al9": [5.57, 5.66, 3.26], "Al10": [0.75, 8.6, 6.04], "Al11": [1.83, 10.7, 7.97], "Al12": [3.55, 9.36, 9.43], "Al13": [1.16, 7.33, 8.89], "Al14": [2.05, 1.73, 5.33], "Al15": [7.47, 1.43, 6.8], "Al16": [10.28, 11.08, 3.56], "Al17": [8.65, 8.2, 3.78], "Al18": [3.04, 5.98, 4.01], "Al19": [3.95, 3.55, 1.84], "Al20": [4.0, 6.62, 7.93], "Al21": [2.92, 0.42, 2.65], "Al22": [7.67, 2.97, 0.29], "Al23": [0.22, 1.63, 0.87], "Al24": [8.01, 4.48, 5.14], "Al25": [8.55, 0.62, 9.44], "Al26": [1.61, 8.7, 3.57], "Al27": [1.1, 4.72, 2.21], "Al28": [7.91, 8.29, 9.04], "Al29": [9.87, 2.8, 3.22], "Al30": [7.86, 5.78, 2.03], "Al31": [0.35, 6.05, 4.68], "Al32": [4.38, 8.55, 2.34], "Al33": [7.7, 0.39, 2.15], "Al34": [0.78, 10.07, 10.88], "Al35": [10.03, 5.36, 7.37], "Al36": [4.69, 3.72, 5.64], "Al37": [6.99, 10.04, 4.84], "Al38": [2.98, 2.4, 10.17], "Al39": [3.97, 9.02, 6.15], "Al40": [5.11, 0.81, 4.88], "Al41": [5.52, 6.89, 0.17], "Al42": [7.06, 4.31, 7.69], "Al43": [6.58, 2.65, 3.2], "O44": [4.55, 5.19, 4.71], "O45": [7.18, 8.22, 4.81], "O46": [6.41, 8.48, 9.95], "O47": [0.77, 9.97, 4.61], "O48": [6.97, 5.53, 6.29], "O49": [1.69, 1.3, 7.05], "O50": [0.57, 3.09, 1.83], "O51": [8.92, 2.34, 10.09], "O52": [8.6, 4.95, 8.4], "O53": [5.81, 9.51, 2.21], "O54": [10.44, 4.52, 3.46], "O55": [5.61, 1.06, 6.58], "O56": [8.2, 3.13, 3.87], "O57": [7.76, 3.13, 6.46], "O58": [5.17, 9.98, 5.28], "O59": [2.89, 7.78, 8.69], "O60": [2.81, 4.63, 2.67], "O61": [3.76, 3.77, 0.11], "O62": [8.71, 7.18, 10.12], "O63": [7.9, 10.87, 6.22], "O64": [0.64, 3.85, 7.33], "O65": [8.39, 4.48, 0.94], "O66": [7.63, 10.67, 0.83], "O67": [3.2, 5.08, 7.87], "O68": [5.5, 3.97, 2.48], "O69": [1.29, 2.3, 9.73], "O70": [0.74, 8.18, -0.24], "O71": [4.92, 7.58, 6.72], "O72": [1.93, 5.6, 5.42], "O73": [5.42, 2.56, 4.56], "O74": [4.33, 7.06, 3.25], "O75": [9.32, 1.2, 2.35], "O76": [6.41, 3.8, 9.38], "O77": [3.05, 9.62, 2.83], "O78": [6.94, 1.99, 1.59], "O79": [3.31, 0.85, 4.36], "O80": [7.06, 1.18, 8.53], "O81": [4.19, 8.06, 0.6], "O82": [9.46, 1.14, 7.66], "O83": [2.98, 3.16, 5.77], "O84": [8.5, 10.0, 3.59], "O85": [2.47, 8.45, 5.41], "O86": [6.21, 6.28, 1.62], "O87": [0.34, 5.85, 1.19], "O88": [2.14, 10.47, 9.74], "O89": [10.05, 7.63, 4.68], "O90": [1.61, 6.89, 3.4], "O91": [10.93, 8.78, 1.91], "O92": [3.58, 1.74, 1.61], "O93": [5.32, 3.91, 7.24], "O94": [10.02, 11.2, 10.48], "O95": [4.12, 2.17, 8.88], "O96": [3.39, 10.0, 7.56], "O97": [0.5, 5.73, 9.14], "O98": [4.87, 10.58, 9.69], "O99": [1.16, 11.48, 2.37], "O100": [6.63, 0.63, 3.67], "O101": [5.1, 6.08, 9.18], "O102": [7.79, 7.94, 7.4], "O103": [0.53, 7.24, 7.24], "O104": [0.4, 9.88, 7.29], "O105": [7.31, 5.49, 3.72], "O106": [0.53, 1.77, 4.43], "O107": [8.49, 9.93, 8.92], "O108": [8.81, 7.24, 2.33], "O109": [9.52, 5.26, 5.68], "Au110": [0.52, 2.28, 8.1]}}, "gap_in_hse06_ev": 5.28, "gap_in_r2scan_ev": 4.16, "levels": [{"charges": "+1/0", "above_valence_edge_in_hse06_ev": 0.63, "below_conduction_edge_in_hse06_ev": 4.64, "above_valence_edge_in_r2scan_ev": -0.47, "notes_on_hse06": ["Here a carrier lies mainly on the film's atoms beyond the defect's first neighbours at charge +1, in a trap that the film has anyway or that the defect made."]}, {"charges": "0/−1", "above_valence_edge_in_hse06_ev": 2.34, "below_conduction_edge_in_hse06_ev": 2.94, "above_valence_edge_in_r2scan_ev": 1.53}, {"charges": "−1/−2", "above_valence_edge_in_hse06_ev": 2.69, "below_conduction_edge_in_hse06_ev": 2.59, "above_valence_edge_in_r2scan_ev": 1.89}], "vertical_levels": [{"from_charge": "0", "to_charge": "−1", "above_valence_edge_in_hse06_ev": 4.07, "below_conduction_edge_in_hse06_ev": 1.2}, {"from_charge": "−1", "to_charge": "0", "above_valence_edge_in_hse06_ev": 0.65, "below_conduction_edge_in_hse06_ev": 4.63}, {"from_charge": "−1", "to_charge": "−2", "above_valence_edge_in_hse06_ev": 4.4, "below_conduction_edge_in_hse06_ev": 0.88}, {"from_charge": "−2", "to_charge": "−1", "above_valence_edge_in_hse06_ev": 1.48, "below_conduction_edge_in_hse06_ev": 3.8}], "u_by_charge_in_hse06_ev": {"−1": 0.35}, "states_in_hse06": [{"charge": "+1", "unpaired_electrons": 1, "carriers": "some trapped elsewhere in the film", "lowest_of_the_charges_tried_at_fermi_levels": "below 0.63 eV", "formation_energy_in_r2scan_ev": 9.78, "correction_included_in_hse06_ev": 0.42, "bonds_of_the_added_Au": "O at 1.90, O at 1.95, O at 2.06, O at 2.09 Å", "atoms_with_most_spin": [{"atom": "O69", "spin": 0.82, "from_the_added_atom_angstrom": 3.2, "bonds": "Al at 1.78, Al at 1.89 Å"}, {"atom": "O94", "spin": 0.13, "from_the_added_atom_angstrom": 3.7, "bonds": "Al at 1.71, Al at 1.82, Al at 1.82 Å"}], "other_minima": [{"uncorrected_energy_over_this_in_hse06_ev": 0.57, "unpaired_electrons": 1}, {"uncorrected_energy_over_this_in_hse06_ev": 0.75, "unpaired_electrons": 1, "carriers": "on or beside the defect"}, {"uncorrected_energy_over_this_in_hse06_ev": 1.37, "unpaired_electrons": 3}, {"uncorrected_energy_over_this_in_hse06_ev": 1.5, "unpaired_electrons": 3}], "unpaired_electrons_tried_in_either_method": [1, 3], "starts": {"HSE06": 7, "r²SCAN": 20}, "largest_force_ev_per_angstrom": 0.038, "relaxed_positions_of_atoms_that_moved_over_0.15_angstrom": {"Al6": [8.86, 9.84, 7.43], "Al11": [1.63, 10.76, 7.97], "Al15": [7.41, 1.1, 6.94], "Al24": [8.06, 4.79, 4.91], "Al28": [7.82, 8.16, 9.18], "Al30": [7.85, 5.91, 1.79], "Al38": [3.09, 2.34, 10.24], "Al41": [5.36, 6.89, 0.15], "O49": [1.49, 1.37, 7.01], "O56": [8.17, 3.22, 3.99], "O57": [8.1, 2.82, 6.85], "O62": [8.58, 7.04, 10.27], "O63": [7.7, 10.57, 6.27], "O64": [0.61, 4.08, 7.13], "O69": [1.33, 2.3, 10.02], "O80": [6.94, 0.97, 8.65], "O82": [9.15, 0.67, 7.63], "O93": [5.46, 3.82, 7.21], "O96": [3.23, 10.06, 7.54], "O102": [7.91, 8.03, 7.43], "O105": [7.33, 5.64, 3.56], "O107": [8.5, 9.74, 9.15], "O109": [9.49, 5.46, 5.62], "Au110": [-0.32, 2.38, 7.27]}}, {"charge": "0", "unpaired_electrons": 0, "carriers": "on or beside the defect", "lowest_of_the_charges_tried_at_fermi_levels": "above 0.63 eV and below 2.34 eV", "formation_energy_in_r2scan_ev": 9.31, "bonds_of_the_added_Au": "O at 1.91, O at 1.95, O at 2.06, O at 2.09 Å", "other_minima": [{"uncorrected_energy_over_this_in_hse06_ev": 1.16, "unpaired_electrons": 2}], "unpaired_electrons_tried_in_either_method": [0, 2], "starts": {"HSE06": 3, "r²SCAN": 21}, "largest_force_ev_per_angstrom": 0.018, "relaxed_positions_of_atoms_that_moved_over_0.15_angstrom": {"Al6": [8.84, 9.83, 7.43], "Al11": [1.61, 10.77, 7.97], "Al15": [7.42, 1.08, 6.95], "Al16": [10.5, 11.3, 3.6], "Al23": [0.34, 1.69, 0.71], "Al24": [8.06, 4.81, 4.91], "Al28": [7.81, 8.15, 9.22], "Al30": [7.86, 5.9, 1.76], "Al37": [6.84, 9.92, 4.78], "Al41": [5.36, 6.89, 0.15], "Al42": [7.2, 4.19, 7.73], "O45": [7.14, 8.09, 4.89], "O49": [1.51, 1.36, 6.97], "O50": [0.39, 3.09, 1.85], "O56": [8.16, 3.24, 4.01], "O57": [8.12, 2.8, 6.86], "O61": [3.91, 3.82, 0.14], "O62": [8.57, 7.01, 10.29], "O63": [7.68, 10.54, 6.27], "O64": [0.61, 4.08, 7.1], "O69": [1.42, 2.37, 9.89], "O75": [9.23, 1.16, 2.69], "O80": [6.95, 0.97, 8.66], "O81": [4.01, 8.02, 0.56], "O82": [9.16, 0.65, 7.63], "O84": [8.19, 9.85, 3.54], "O88": [2.0, 10.42, 9.69], "O93": [5.49, 3.84, 7.23], "O96": [3.21, 10.05, 7.53], "O104": [0.25, 9.81, 7.3], "O105": [7.34, 5.67, 3.55], "O106": [0.65, 1.95, 4.43], "O107": [8.47, 9.73, 9.15], "O109": [9.49, 5.47, 5.6], "Au110": [-0.3, 2.36, 7.28]}}, {"charge": "−1", "unpaired_electrons": 1, "carriers": "on or beside the defect", "lowest_of_the_charges_tried_at_fermi_levels": "above 2.34 eV and below 2.69 eV", "formation_energy_in_r2scan_ev": 10.83, "correction_included_in_hse06_ev": 0.03, "bonds_of_the_added_Au": "O at 1.94, O at 1.95, O at 2.35 Å", "atoms_with_most_spin": [{"atom": "Au110", "spin": 0.6}, {"atom": "O49", "spin": 0.13, "from_the_added_atom_angstrom": 2.3, "bonds": "Al at 1.69, Al at 1.72, Au at 2.35 Å"}, {"atom": "O57", "spin": 0.11, "from_the_added_atom_angstrom": 2.6, "bonds": "Al at 1.84, Al at 1.84, Al at 2.08 Å"}], "unpaired_electrons_tried_in_either_method": [1], "starts": {"HSE06": 1, "r²SCAN": 13}, "largest_force_ev_per_angstrom": 0.038, "relaxed_positions_of_atoms_that_moved_over_0.15_angstrom": {"Al5": [2.27, 4.51, 6.61], "Al6": [8.86, 9.99, 7.4], "Al15": [7.43, 1.25, 6.86], "Al16": [10.5, 11.26, 3.55], "Al23": [0.31, 1.7, 0.69], "Al28": [7.83, 8.2, 9.16], "Al37": [6.85, 9.94, 4.76], "O49": [1.76, 1.23, 6.87], "O57": [7.85, 3.02, 6.55], "O63": [7.69, 10.64, 6.21], "O64": [0.75, 4.18, 7.23], "O69": [1.4, 2.36, 9.87], "O75": [9.28, 1.13, 2.57], "O82": [9.12, 0.77, 7.6], "O84": [8.2, 9.85, 3.5], "O104": [0.26, 9.83, 7.3], "O106": [0.67, 1.9, 4.37], "O107": [8.43, 9.8, 9.09], "Au110": [-0.14, 2.46, 7.46]}}, {"charge": "−2", "unpaired_electrons": 0, "carriers": "on or beside the defect", "lowest_of_the_charges_tried_at_fermi_levels": "above 2.69 eV", "formation_energy_in_r2scan_ev": 12.73, "correction_included_in_hse06_ev": 0.5, "bonds_of_the_added_Au": "O at 1.99, O at 2.00 Å", "unpaired_electrons_tried_in_either_method": [0, 2], "starts": {"HSE06": 1, "r²SCAN": 16}, "largest_force_ev_per_angstrom": 0.017, "relaxed_positions_of_atoms_that_moved_over_0.15_angstrom": {"Al15": [7.61, 1.41, 6.9], "Al16": [10.46, 11.24, 3.66], "Al35": [9.95, 5.48, 7.28], "Al38": [3.17, 2.35, 10.29], "O49": [2.07, 1.19, 6.87], "O64": [0.51, 4.14, 7.0], "O69": [1.51, 2.07, 10.25], "O75": [9.33, 1.15, 2.49], "O82": [9.25, 1.06, 7.66], "O83": [3.0, 3.3, 5.66], "O84": [8.29, 9.89, 3.53], "O92": [3.78, 1.73, 1.7], "O99": [1.24, 11.55, 2.49], "O102": [7.72, 7.78, 7.49], "O109": [9.37, 5.5, 5.59], "Au110": [0.91, 3.02, 8.61]}}]}